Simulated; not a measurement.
{"formula": "RbNdCr2O8", "space_group": "P-3m1", "property": "relaxed structure and formation energy", "method": {"name": "r²SCAN", "program": "our DFT code", "known_error": "On compounds of trivalent lanthanides with 4f in the core in our tests, it missed measured volumes by 1.5% and five formation enthalpies by 0.1 eV per atom on average. Its competing phases and elements may have used any of our builds. Put on one zero, their energies agreed within 0.13 meV per atom in nine of ten, but about one magnetic run in fifty ended in another state."}, "notes": ["A learned potential took the relaxation's first steps, and DFT finished it. No distortion of lower symmetry was looked for, except any that an order of spins or orbitals brings, so the crystal may be unstable against one.", "The hull is built from a list of measured and predicted phases of these elements, in the same method. Most of those were relaxed by a learned potential and then loosely by DFT, which in a few left the potential's cell as it was.", "A label such as O1 counts that element's sites, in the structure's order.", "Our list of phases has no other structure of this formula, so none was compared.", "Nd is calculated as trivalent, with its 4f electrons held in the core, so their moment and levels are left out. Its PAW file is pslibrary's, regenerated with an added f projector that was set by agreement with VASP.", "Holding 4f in the core leaves false steps in formation energy from one lanthanide to the next. In our tests against measurement, and relative to La₂O₃, the sesquioxides in plain r²SCAN are bound too weakly by 0.4 eV for each Pr, 0.25 for Nd and 0.1 for Sm, and too strongly by up to 0.1 for Tb to Er and 0.2 for Tm. Gd's and Lu's, with 4f in the valence, are 0.15 and 0.2 too weak on that scale. The steps are smaller in alloys. The energy above the hull mostly cancels these steps. A frozen 4f shell overstates the lanthanides' contraction. In our r²SCAN tests against measured cells, insulators' volumes were typically 2% too large with Pr or Nd and 1 to 2% too small with Dy to Tm, against 0.5% too large with Y, La or Lu.", "The gap in r²SCAN is usually too narrow, but the 4f levels that are left out, above all Pr's and Tb's, can really lie inside a wide gap, and make the real one narrower still."], "structure": {"cell": {"a": 5.82, "c": 7.93}, "sites": [["Rb", "1a", 0, 0, 0], ["Nd", "1b", 0, 0, 0.5], ["Cr", "2d", "1/3", "2/3", 0.2411], ["O", "2d", "1/3", "2/3", 0.0401], ["O", "6i", 0.1785, 0.8215, 0.3102]], "relaxed_in": "r²SCAN", "before_relaxation": {"source": "a calculated one from the Alexandria database", "space_group": "P-3m1", "cell": {"a": 5.888, "c": 8.161}, "sites": [["Rb", "1a", 0, 0, 0], ["Nd", "1b", 0, 0, 0.5], ["Cr", "2d", "1/3", "2/3", 0.2488], ["O", "2d", "1/3", "2/3", 0.0502], ["O", "6i", 0.1779, 0.8221, 0.3167]]}}, "values": {"formation_energy_eV_per_atom": -2.36, "energy_above_hull_meV_per_atom": 8, "band_gap_eV": 3.0, "gap_is_direct": true, "least_direct_gap_eV": 3.0, "density_g_per_cm3": 3.3, "volume_Å3_per_atom": 19.39, "magnetic_order_without_4f_moments": "none", "dimensions_of_bonding": 3, "is_polar": false, "nearest_neighbours_Å": {"Cr–O": 1.59, "Nd–O": 2.35, "Rb–O": 3.05}, "neighbours": {"Rb": "12 O (6 at 3.05 and 6 at 3.38 Å)", "Nd": "6 O at 2.35 Å [NdO₆ octahedron, angles 83 to 97°]", "Cr": "4 O (1 at 1.59 and 3 at 1.65 Å) [CrO₄ tetrahedron]", "O1": "1 Cr at 1.59 Å and 3 Rb at 3.38 Å", "O2": "1 Cr at 1.65 Å, 1 Nd at 2.35 Å and 1 Rb at 3.05 Å"}, "shortest_distances_of_other_pairs_Å": {"Rb–Cr": 3.87, "Nd–Cr": 3.94, "Rb–Nd": 3.97}, "lowest_mixture_of_other_formulas": [{"formula": "Nd2Cr3O12", "space_group": "Fddd", "share_of_atoms": 0.708, "formation_energy_eV_per_atom": -2.458, "structure_is_by_analogy": true}, {"formula": "Rb2CrO4", "space_group": "Pnma", "share_of_atoms": 0.292, "formation_energy_eV_per_atom": -2.148, "structure_is_from": "the Materials Project"}], "energy_above_that_mixture_meV_per_atom": 8}, "notes_on_the_results": {"notes": ["Through its 6 O, Nd shares corners with 6 Cr. Through its 4 O, Cr shares corners with 3 Nd. That count leaves out Rb.", "The formation energy is relative to bcc Rb, double hcp Nd, antiferromagnetic bcc Cr and O₂ molecules.", "The relaxed crystal is itself among the listed phases, one from Alexandria.", "No moments survive from a start with parallel spins.", "The band gap is direct, at Γ."]}, "run_times": {"relaxation_and_ground_state": ["The learned potential PET-OMat, first guess at the structure, which DFT may not use (12 atoms): 8 s on 4 vCPUs (Intel Xeon).", "Our DFT code, r²SCAN single point, 2 runs (12 atoms): 16 s (48 k-points, spin-polarised) and 20 s (240 k-points) on 4 vCPUs (Intel Xeon).", "Our DFT code, r²SCAN relaxation (12 atoms, 48 k-points, 7 steps): 15 s on 4 vCPUs (Intel Xeon).", "Our DFT code, r²SCAN single point with band energies, 2 runs (12 atoms, 48 k-points): 11 s (bands at 8 k-points) and 15 s (bands at 38 k-points) on 4 vCPUs (Intel Xeon).", "Together these used 5.7 vCPU-minutes."]}}